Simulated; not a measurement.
{"formula": "PrNdNb2O8", "space_group": "I-4", "property": "effective masses", "method": {"name": "r²SCAN without spin–orbit coupling or phonons, as the bare bands' conductivity masses, averaged over each edge's carriers at 300 K", "program": "Our DFT code and BoltzTraP2 26.3.1"}, "notes": ["A carrier's mass is the harmonic mean over directions.", "The distance to the next band is the least at one k-point, among the states within 0.1 eV of the edge.", "Real 4f levels, which are left out, can lie within the gap, and then take the place of a band edge.", "Coordinates of k are in the reciprocal axes of the conventional cell.", "The remaining notes are on the crystal's structure and ground state.", "Pr and Nd are calculated as trivalent, with their 4f electrons held in the core, so those moments and levels are left out. Their PAW files are pslibrary's, regenerated with an added f projector that was set by agreement with VASP.", "Pr's filled 4f level can really lie above the anions' bands, and narrow the gap greatly.", "The gap in r²SCAN is usually too narrow, unless a real 4f level lies inside it."], "caution": "Some of these results are doubtful; see the notes after them.", "structure": {"cell": {"a": 5.351, "c": 11.464}, "sites": [["Pr", "2a", 0, 0, 0], ["Nd", "2c", 0, 0.5, 0.25], ["Nb", "2b", 0, 0, 0.5], ["Nb", "2d", 0, 0.5, 0.75], ["O", "8g", 0.1631, 0.2457, 0.4129], ["O", "8g", 0.166, 0.7452, 0.8362]], "relaxed_in": "r²SCAN", "starting_structure": "a calculated one from the Alexandria database"}, "values": {"electron_mass_mₑ": 2.7, "electron_masses_by_direction_mₑ": {"in the ab plane": 1.9, "along c": 19}, "electron_density_of_states_mass_mₑ": 8.2, "effective_density_of_conduction_states_at_300_K_per_cm3": 5.9e+20, "conduction_bottom_at": "near k = (0.55, 0.43, 0.14)", "distance_to_the_next_conduction_band_eV": 0.01, "hole_mass_mₑ": 3.1, "hole_masses_by_direction_mₑ": {"in the ab plane": 2.3, "along c": 12}, "hole_density_of_states_mass_mₑ": 7.3, "effective_density_of_valence_states_at_300_K_per_cm3": 4.9e+20, "valence_top_at": "zone-boundary point k = (0, 0, 1)", "distance_to_the_next_valence_band_eV": 0.0}, "ground_state": {"method": "r²SCAN", "program": "our DFT code", "energy_above_hull_meV_per_atom": 1, "magnetic_order_without_4f_moments": "none"}, "notes_on_the_results": {"notes": ["Two bands meet at the valence top, to within 5 meV."], "on_the_method": {"known_error": "We have no test on bands as narrow as its holes', whose masses depend strongly on the functional, and whose real carriers often hop as small polarons."}}, "run_times": {"this_property": ["Our DFT code, r²SCAN single point with band energies, 3 runs (12 atoms, 75 k-points): from 15 s (bands at 74 k-points) to 35 s (bands at 67 k-points) on 4 vCPUs (Intel Xeon), summing to 65 s.", "Our DFT code, r²SCAN single point with band energies, 4 runs (12 atoms, 75 k-points): from 21 s (bands at 296 k-points) to 41 s (bands at 261 k-points) on 16 vCPUs (Intel Xeon), summing to 1.9 min.", "BoltzTraP2, band interpolation and Boltzmann transport (12 atoms, 6 bands, 658 irreducible k-points): 33 s on 4 vCPUs (AMD EPYC).", "Together these used 37 vCPU-minutes."]}}